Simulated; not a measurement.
{"fragment": "CH2C(O)CHC(CH)O", "formula": "C5H4O2", "face": "Ru(0001)", "about": "Part of a network of reactions for the thermal atomic layer deposition of Ru on itself. The slab was cut from the crystal at rev-vdW-DF2's lattice (a = 2.711, c = 4.276 Å), and is 6.4 Å thick, with its lowest 50% of atoms held. In rev-vdW-DF2's tests of this slab with Cl, CO and an adatom, a finer k-mesh than the energies' moved an energy of adsorption by up to 0.01 eV (0.5%), a wider cell (where the site was the same) by 0.01 eV (0.6%), and more held layers by 0.07 eV (3.3%), where the percentages are of those energies' mean size.", "method": "Plane-wave PAW DFT. rev-vdW-DF2 made the structures and vibrations, from starts that learned potentials proposed, and r²SCAN+rVV10, optB88-vdW and RPBE are single points on those structures. optB88-vdW is close kin to rev-vdW-DF2, so their agreement shows little, and RPBE has no dispersion, so it binds large fragments too weakly. A star marks what is adsorbed. Each fragment is alone in its cell on a clean face, where a film that grows is crowded and rough. Energies are electronic, with no zero-point energy unless they say so. The slab is Ru64, with its lowest 32 atoms held, in a cell of 1.02 nm² by 22.5 Å, with a dipole correction. Its k-mesh is 2×2 shifted for structures and 3×3 shifted for energies, which are extrapolated from a Gaussian smearing of 0.2 eV. Each energy had a search for lower electronic states. rev-vdW-DF2's also tested for a magnet, and the other methods have spin only where it found one. Free molecules and solids were relaxed in rev-vdW-DF2 too, in cells and meshes of their own, and each method has one cutoff for them and the slab. Atoms count as bonded within 1.22 times the sum of their covalent radii plus 0.1 Å, and hollows of different stacking aren't told apart. Wavenumbers are with the slab held still, so by the reduced mass the stretch of a bond to one of its atoms is too low, by up to about half where that atom is much the lighter.", "search": "The learned potential PET-MAD relaxed 64 starts, which were made by docking it at random sites. It then tried 32 changes to the lowest. Another learned potential relaxed 96 more starts. DFT relaxed 5 of the proposed structures.", "known_errors": ["Against 9 binding energies of H, O and small molecules on Ru, Rh and Ir, derived from measurements, the mean absolute error was 0.33 eV (29% of the mean size) in rev-vdW-DF2, 0.49 (43%) in r²SCAN+rVV10, 0.33 (29%) in optB88-vdW and 0.29 (25%) in RPBE. In rev-vdW-DF2, all of them were too strong. RPBE's error is mostly that of NH₃ and two alkanes, which it binds too weakly or not at all. In rev-vdW-DF2, 7 differences between them of over 0.2 eV (0.61 on average) were 25% off, and 100% had the right sign. So rev-vdW-DF2 missed our pass mark (0.2 eV and 25%, with differences under 50% off and 85% right in sign). Trends between faces are barely tested. No measured case had a halogen, a precursor or a large ligand, or was on Mo or a compound.", "A random 75 early fragments were searched again, about three times as hard and from another seed. In rev-vdW-DF2 that found a state over 0.1 eV lower (3% of a mean formation energy) in 6 of them, by at most 0.8 eV. The larger ones among them had had about 50 to 65 starts on PET-MAD, where later ones have 112."], "first_starts_that_became_something_else_on_PET-MAD": {"cyclo[C(O)CH(C(CH2)(O))CH]*": 2, "cyclo[C(CH2)CHC(O)CHO]*": 2, "CH2C(O)CHCCH* + O*": 1, "CH2C(O)CHCHCO*": 1, "others": 2}, "formation_energy_eV": {"reaction": "5 CH4(g) + 2 H2O(g) → CH2C(O)CHC(CH)O* + 10 H2(g)", "rev-vdW-DF2": 4.69, "r²SCAN+rVV10": 5.15, "optB88-vdW": 4.74, "RPBE": 7.39, "range": "2.70 eV, 49% of their mean size (0.46 eV without RPBE)", "signs": "agree"}, "in_rev-vdW-DF2": {"bonded": "C to 2 Ru; C to 1 Ru (×4); O to 1 Ru (×2)", "bonds_to_the_slab_Å": {"C1–Ru(s)": [2.04, 2.19], "C3–Ru(s)": [2.21], "O4–Ru(s)": [2.05], "C5–Ru(s)": [2.23], "C7–Ru(s)": [2.25], "C8–Ru(s)": [2.25], "O11–Ru(s)": [2.15]}, "own_bonds_Å": {"C1–C3": 1.48, "C3–O4": 1.32, "C3–C5": 1.45, "C5–C7": 1.48, "C7–C8": 1.42, "C7–O11": 1.36}, "bader_charge_e": -1.34, "bader_charges_e": {"C1": -0.37, "C3": 0.62, "O4": -1.04, "C5": -0.11, "C7": 0.49, "C8": -0.15, "O11": -1.01}, "work_function_eV": {"clean": 5.3, "with_it": 4.92}, "d_band_centre_of_the_bonded_atoms_when_clean_eV": -1.46, "largest_move_of_a_slab_atom_Å": 0.16, "wavenumbers_cm-1": "111 148 177 262 310 320 336 365 398 436 490 551 581 605 625 679 743 770 843 891 902 952 1024 1098 1177 1265 1293 1344 1397 2877 2978 3050 3102", "poses_and_their_eV_above_it_on_the_structures_mesh": [["C to 2 Ru; C to 1 Ru (×4); O to 1 Ru (×2)", 0.0], ["C to 3 Ru; C to 1 Ru (×3); O to 1 Ru (×2)", 0.01], ["C to 2 Ru (×2); O to 2 Ru; C to 1 Ru (×2); O to 1 Ru", 0.27], ["C to 2 Ru; C to 1 Ru (×2); O to 1 Ru", 0.32]], "structure_Å": "C1 0.00 0.00 1.66; H2 -0.80 0.40 2.31; C3 0.61 -1.28 2.06; O4 1.92 -1.45 2.04; C5 -0.31 -2.38 2.20; H6 -1.28 -2.21 2.68; C7 0.06 -3.80 2.04; C8 1.38 -4.33 2.16; H9 2.15 -3.69 2.58; H10 1.45 -5.40 2.39; O11 -0.99 -4.65 1.85; Ru(s) -0.47 -1.52 0.15; Ru(s) 0.89 0.90 0.06; Ru(s) 2.30 -1.49 0.02; Ru(s) 0.99 -3.90 -0.01; Ru(s) -1.81 -3.91 0.01"}, "run_times": ["a search for a fragment's poses with the learned potential PET-MAD (75 atoms): 228 s on 16 vCPUs (AMD EPYC).", "relaxations with a learned potential, and not DFT (75 atoms): 13 s on one shared H100.", "rev-vdW-DF2 relaxation of a slab, 6 runs (64 to 75 atoms): 29 to 104 s each on 16 vCPUs (AMD EPYC).", "rev-vdW-DF2 single point on a slab, with a search for lower electronic states, 4 runs (64 to 75 atoms): 16 to 310 s each on 16 vCPUs (AMD EPYC).", "r²SCAN+rVV10 single point on a slab, with a search for lower electronic states, 2 runs (64 to 75 atoms): 120 to 130 s each on 16 vCPUs (AMD EPYC).", "optB88-vdW single point on a slab, with a search for lower electronic states, 2 runs (64 to 75 atoms): 32 to 40 s each on 16 vCPUs (AMD EPYC).", "RPBE single point on a slab, with a search for lower electronic states, 2 runs (64 to 75 atoms): 24 to 36 s each on 16 vCPUs (AMD EPYC).", "rev-vdW-DF2 force constants of an adsorbate by finite differences in the DFT code, 2 runs (75 atoms): 353 to 597 s each on 16 vCPUs (AMD EPYC)."]}